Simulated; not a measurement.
{"formula": "Ca2TiSnSi2O10", "space_group": "P-1", "property": "point defect", "of": {"defect": "Cr on Sn's site"}, "method": {"name": "r²SCAN supercell at one k-point, searched from several starting structures in PBEsol, corrected for its size, and set against HSE06's band edges", "program": "VASP 6.6.1, with our DFT code for the band edges and the permittivity, and pydefect 0.10.1 for the correction", "known_error": "Twenty-nine levels of Ti to Cu, nearly all in tetrahedral semiconductors, were 0.2 eV from measured ones on average, but both in gaps of over 3.5 eV were 0.8 too high; formation energies were 0.5 eV off for Schottky and Frenkel pairs, nearly all in halides, and a like calculation of neutral oxygen vacancies was 0.8 eV off."}, "notes": ["Charges from +2 to −2 were calculated, in a supercell of 80 atoms whose images lie 10.1 Å apart. There, at one mean-value k-point, away from Γ, VASP relaxed 30 defect structures with PBEsol, and then, with r²SCAN, the best at each charge that the defect held. A relaxation stops, often at its first step in the second functional, once it is predicted to gain under 4 meV more in the first or 8 meV in the second, and that gain is counted. One that runs out of steps may have up to 50 meV left. The size correction (after Kumagai and Oba) uses a static permittivity of 11 to 21 by axis.", "The remaining notes are on the crystal's structure and ground state.", "In a wide-gap oxide of Ti, V, Nb, Ta, Mo or W, the gap in r²SCAN is typically 0 to 15% below the measured edge of absorption, by our tests."], "caution": "Some of these results are doubtful; see the notes after them.", "structure": {"cell": {"a": 5.462, "b": 5.534, "c": 7.132, "alpha": 104.47, "beta": 103.35, "gamma": 106.02}, "sites": [["Ca", "2i", 0.3334, 0.6666, 0.2245], ["Ti", "1a", 0, 0, 0], ["Sn", "1b", 0, 0, 0.5], ["Si", "2i", 0.3211, 0.6837, 0.7513], ["O", "2i", 0.0799, 0.9243, 0.2405], ["O", "2i", 0.1001, 0.6843, 0.8735], ["O", "2i", 0.2682, 0.3871, 0.5994], ["O", "2i", 0.3222, 0.8879, 0.6206], ["O", "2i", 0.386, 0.2418, 0.0783]], "relaxed_in": "r²SCAN", "starting_structure": "a calculated one from the Materials Project"}, "values": {"host_band_gap_eV": 5.05, "stable_charges": [2, 1, 0, -1], "transition_levels": [{"charges": "+2/+1", "above_valence_band_eV": 0.76, "below_conduction_band_eV": 4.29}, {"charges": "+1/0", "above_valence_band_eV": 1.95, "below_conduction_band_eV": 3.1}, {"charges": "0/-1", "above_valence_band_eV": 2.63, "below_conduction_band_eV": 2.42}], "formation_energy_with_fermi_level_at_valence_band_top_eV": {"+2": -2.25, "+1": -1.48, "0": 0.47, "-1": 3.1}, "formation_energy_with_fermi_level_in_mid_gap_eV": 0.47, "growth_for_these_energies": {"favours_the_defect": "most", "chemical_potentials_from_elements_at_0_K_eV": {"Cr": -4.67, "Sn": -3.41}, "in_equilibrium_with": ["O₂ gas at 1000 K and 1 bar", "solid CaSnSiO₅ from the Materials Project", "solid SnO₂ from the Materials Project", "solid Ca₃Cr₂Si₃O₁₂ from the Materials Project"]}, "unpaired_electrons": {"+2": 0, "+1": 1, "0": 2, "-1": 3}, "capture_of_a_carrier": {"charge_before": -1, "captures": "hole", "zero_phonon_line_eV": 2.63, "relaxation_energy_eV": 0.97, "mean_phonon_energy_meV": 95, "huang_rhys_factor": 10.3, "classical_barrier_to_nonradiative_capture_eV": 0.71, "emission_peak_if_radiative_eV": 1.66, "emission_width_at_300_K_eV": 0.73}}, "ground_state": {"method": "r²SCAN", "program": "our DFT code", "energy_above_hull_meV_per_atom": 1, "magnetic_order": "none"}, "notes_on_the_results": {"notes": ["Aligned by the mean electrostatic potential, HSE06's valence-band top lies 0.78 eV below r²SCAN's, and its conduction-band bottom 0.61 eV above r²SCAN's, whose gap is 3.66 eV with the supercell's settings. These values leave out spin–orbit coupling, which hardly changes the ground state's gap. Unless it is said below, a deep level stays put while those edges move, so its depth changes by that edge's shift.", "At a charge of +2, it has 6 O at 1.70 to 1.96 Å, where Sn had 6 O at 1.97 to 2.10 Å. At a charge of +1, with one unpaired electron and 75% of the atoms' spin on one Cr, it has 6 O at 1.71 to 2.00 Å, where Sn had 6 O at 1.97 to 2.10 Å. At a charge of 0, with two unpaired electrons and 91% of the atoms' spin on one Cr, it has 6 O at 1.81 to 2.03 Å, where Sn had 6 O at 1.97 to 2.10 Å. At a charge of −1, with three unpaired electrons and 95% of the atoms' spin on one Cr, it has 6 O at 1.91 to 2.05 Å, where Sn had 6 O at 1.97 to 2.10 Å.", "These energies put the crystal 1 meV per atom above its competing phases of other formulas, which is within the functional's error, so it is taken as level with them, which narrows the chemical potentials' range or fixes them.", "At a charge of −1 the defect can capture a hole from the valence-band top, which frees 2.63 eV. The atoms then move, by 1.2 amu^½ Å in mass-weighted distance, and give 0.97 eV to phonons, so the emission peaks at 1.66 eV. Of that relaxation, 0.39 eV is the correction for the cell's size, mostly for the ions' polarisation beyond it. The motion and its forces are only those within the cell. By the forces that set off that motion, the phonons' mean energy is 95 meV, and so the Huang–Rhys factor is 10. That makes the band 0.71 eV wide at half its height in the cold, and 0.73 eV at 300 K. The two states' parabolas cross 0.71 eV up, which is the classical barrier to capture without light. Any error in HSE06's gap passes into these energies. Stiff modes rule the phonons' mean energy, so the Huang–Rhys factor is a lower bound. This isn't the light of a transition within Cr's own d or f shells, which wasn't calculated. The hole is taken from its band's edge, though by this method it first traps itself in this crystal, by 1.06 eV, which would lower the zero-phonon line by as much. In our tests in GaN, this method's emission peaks were 0.15 to 0.9 eV too low.", "At a charge of 0 at least one starting structure didn't settle, or rearranged the whole cell, and is left out. Where Cr has a partly filled d or f shell, its levels are less sure, since r²SCAN misplaces such a shell.", "With the Fermi level at the valence-band top, the formation energy is 10.51 eV at a charge of −2. By these runs that charge is never stable, and in a larger cell the defect may not keep it.", "O₂ is taken as no richer than at 1000 K and 1 bar, and all else is at 0 K. With the Fermi level less than 1.48 eV above the valence-band top, or less than 1.95 eV below the conduction-band bottom, its energy is below zero, so it would form until it had pushed the Fermi level back.", "The level (+2/+1) lies inside r²SCAN's own valence band, and would leave the gap if it moved with that edge to HSE06's. By this method, the last hole at a charge of +2 is bound hardly more deeply, if at all, than one that traps itself in the perfect crystal, which gains 1.06 eV with its self-interaction avoided. So it may belong or pass to the host, and that charge may not be stable. Only the nearest neighbours are listed, so longer bonds may be left out. In such a compound of Ti, HSE06's gap may be too wide as well as too narrow, and the levels' depths err with it. The edges' error also passes into the formation energies of charged states, and of those with a shallow or localised carrier."]}, "run_times": {"this_property": ["Our DFT code, r²SCAN single point (16 atoms, 60 k-points): 14 s on 4 vCPUs (Intel Xeon).", "Our DFT code, HSE06 single point with band energies (16 atoms, 36 k-points, bands at 6 k-points): 74 s on 16 vCPUs (AMD EPYC).", "Our DFT code, r²SCAN single point with band energies (16 atoms, 120 k-points, bands at 4 k-points): 10 s on 16 vCPUs (AMD EPYC).", "Our DFT code, r²SCAN DFPT Γ-point phonons, permittivity and Born charges with their ground state (16 atoms, 60 k-points, further k-points of its own for the field's response): 32 s on 16 vCPUs (AMD EPYC).", "pydefect, finite-size charge corrections, 25 runs: 2 to 4 s each on 4 vCPUs (AMD EPYC), summing to 64 s.", "Its runs, timed or not, include those on the perfect crystal, and any on an element, but not those behind its hull of competing phases."]}}